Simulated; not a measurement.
{"formula": "MnRe2O8", "space_group": "C2/m", "property": "magnetocrystalline anisotropy and orbital moments", "method": {"name": "r²SCAN with spin–orbit coupling, in the projected form, by second variation", "program": "dft", "known_error": "On insulators with first-row d³ or high-spin d⁵ ions in our tests, it missed the measured anisotropy by up to 0.35 meV per magnetic atom. On eight of those in the DFT code, second variation missed by up to 0.13 meV, which was half of that crystal's measured value, and gave the wrong sign for one with a tiny anisotropy. r²SCAN has no unique form for spins that can tilt. On 60 random magnets with small cells, in the DFT code but with older PAW data and coarser k-meshes, the spin–orbit part in its multicollinear form, which we trust less, differed from the projected form's by a median of 21%, and had the other sign for 6. In the projected form, second variation came within 10% of self-consistent runs for 56 of the 58 of those that had both."}, "notes": ["These values belong to the calculated collinear order, which may well not be the real one, and another order would have others.", "Spin–orbit coupling is added to the collinear state by second variation. In r²SCAN the spin moments within atomic spheres are Mn ±4.15 μB. This calculation leaves out the U, so its moments and gap differ from the ground state's. Without spin–orbit coupling, and on a rough k-mesh, the gap is about 2.2 eV.", "With so heavy an element, second variation can be a third off a self-consistent result.", "The remaining notes are on the crystal's structure and ground state.", "In our tests on oxides, the gap in r²SCAN with a U missed measured ones by 0.5 eV on average, and was about as often too wide as too narrow.", "r²SCAN+U+rVV10 can choose the wrong magnetic order, or give one to a crystal that really has none."], "caution": "Some of these results are doubtful; see the notes after them.", "values": {"anisotropy_constant_MJ_per_m3": 0.13, "anisotropy_energy_meV_per_magnetic_atom": 0.13, "easy_axis": "[1 0 −1]", "hard_axis": "[0.32 0 1]", "direction_is_clear_of_the_known_error": false, "orbital_moments_μB": {"spins along [1 0 −1]": {"Mn": 0.003, "Re": -0.005}, "spins along b": {"Mn": 0.005, "Re": 0.0}}}, "structure": {"cell": {"a": 9.954, "b": 5.946, "c": 5.4, "beta": 92.5}, "sites": [["Mn", "2a", 0, 0, 0], ["Re", "4i", 0.3304, 0, 0.3092], ["O", "4i", 0.1561, 0, 0.2853], ["O", "4i", 0.3743, 0, 0.6193], ["O", "8j", 0.1123, 0.2569, 0.8289]], "relaxed_in": "r²SCAN+U+rVV10 (U = 1.7 eV on Mn)", "starting_structure": "a calculated one from the Materials Project"}, "ground_state": {"method": "r²SCAN+U+rVV10", "program": "dft", "energy_above_hull_meV_per_atom": 0, "magnetic_order": "antiferromagnetic"}, "notes_on_the_results": {"notes": ["In the calculated order, spins are opposed in all of the Mn–Mn pairs at 5.40 Å and in all at 5.80 Å. The real crystal's pattern can be another.", "The easiest direction comes out as [1 0 −1]. Spins along b cost 0.134 meV per magnetic atom more, and along [0.32 0 1], the hardest, 0.745. The barrier between the first two is K = 0.134 MJ/m³. In our tests on insulators semilocal functionals have missed by as much as this K, so which direction is easiest is in some doubt.", "In meV per magnetic atom, the energy along b less that along [1 0 −1] is made of +0.154 from spin–orbit coupling in second variation and −0.021 from the dipolar fields between the atoms (without a sample's shape). Half the change in each element's spin–orbit energy is Mn +0.088, Re +0.065, O −0.003. That splits what two elements cause together equally between them, and would add up to the first part if second order were exact.", "Orbital moments are means over a site's atoms, projected on orthogonalised (Löwdin) atomic orbitals, in second variation, and positive where parallel to the atom's spin.", "The dipolar part is summed over the spin density of the run without spin–orbit coupling. It leaves out each atom's field on itself, taking an atom to be all the points that lie nearest to it. With touching spheres as the atoms, it would be −0.020 meV per magnetic atom, in place of −0.021.", "In its projected form, r²SCAN sees the spin density only along the direction that is being tested, so a tilt of the spins away from that direction has no exchange field.", "The finest k-mesh has 288 points, with a smearing of 0.05 eV. The directions are compared by their free energies at that smearing. The PAW data and the cutoff, of 594 eV, are the defaults of the DFT code.", "The anisotropy is for 0 K, and includes the dipolar energy. We haven't tested the orbital moments against measurements. The anisotropy belongs to the distorted crystal, and can be quite different in space group P-3, with which the relaxation began.", "The remaining notes are on the crystal's structure and ground state.", "The crystal's relaxation began in space group P-3 with 11 atoms in the primitive cell, and didn't keep that symmetry.", "An estimate puts this formula's other structure higher. It rests on a stored DFT result in the DFT code's r²SCAN+U+rVV10."]}, "run_times": {"this_property": ["r²SCAN single point (22 atoms, 36 k-points, spin-polarised): 55 s on 4 vCPUs (Intel Xeon).", "NumPy and SciPy, dipolar sum over the spin density: 35 s on 4 vCPUs (Intel Xeon).", "r²SCAN single point with force-theorem magnetic anisotropy, continued from the converged state, 2 runs (22 atoms, 36 k-points, spin-polarised): 2.7 min and 8.7 min (288-point k-mesh for the non-self-consistent bands) on 4 vCPUs (Intel Xeon).", "Together these used 51 vCPU-minutes."]}}